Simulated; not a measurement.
{"formula": "C28H22N4", "space_group": "P-1", "property": "refractive index and optical absorption", "method": {"name": "r²SCAN+rVV10 by independent particles, moved to HSE06's gap, without excitons, local fields, phonons or spin–orbit coupling", "program": "dft", "known_error": "In our tests on three crystals of molecules or rare-gas atoms the refractive index was 6 to 9% too high, partly because their relaxed cells are denser than the measured ones."}, "notes": ["Local fields, which are strong in a molecule or a molecular ion, would lower the index most along its bonds, and can halve the birefringence.", "The onsets rest on HSE06's gap, which is too narrow in such crystals, and leave out excitons, which lower a real edge and so take back much of that error, or reverse it. In our two tests, that gap lay 0.3 and 0.4 eV above the measured edge of absorption.", "Coordinates of k are in the reciprocal axes of the conventional cell.", "The remaining notes are on the crystal's structure and ground state.", "In a crystal of molecules, the gap in r²SCAN+rVV10 was typically 35 to 45% narrower than by G₀W₀ in our tests."], "caution": "Some of these results are doubtful; see the notes after them.", "values": {"refractive_index_at_long_wavelengths": 1.96, "electronic_permittivity": 3.85, "refractive_index_at_589_nm": 2.11, "refractive_index_at_589_nm_by_polarisation": {"at 50° from c": 1.64, "at 22° from b": 2.17, "at 49° from c": 2.44}, "birefringence_at_long_wavelengths": 0.577, "birefringence_at_589_nm": 0.801, "abbe_number": null, "onset_of_direct_absorption_at_1_per_μm_eV": 2.61, "onset_above_band_gap_eV": 0.03, "onset_of_direct_absorption_at_10_per_μm_eV": 2.76, "direct_absorption_at_589_nm_per_μm": 0, "efficiency_of_an_ideal_solar_cell_0.5_μm_thick_by_direct_absorption_percent": 8.7}, "structure": {"cell": {"a": 7.032, "b": 7.546, "c": 9.62, "alpha": 85.52, "beta": 75.86, "gamma": 75.34}, "sites": [["C", "2i", 0.0021, 0.4548, 0.2631], ["C", "2i", 0.037, 0.6248, 0.2698], ["C", "2i", 0.0796, 0.2082, 0.7871], ["C", "2i", 0.1105, 0.298, 0.3244], ["C", "2i", 0.1324, 0.2124, 0.9176], ["C", "2i", 0.1472, 0.0439, 0.7119], ["C", "2i", 0.242, 0.056, 0.9741], ["C", "2i", 0.259, 0.8894, 0.768], ["C", "2i", 0.2528, 0.3128, 0.3952], ["C", "2i", 0.2941, 0.4839, 0.4024], ["C", "2i", 0.3046, 0.8912, 0.9013], ["C", "2i", 0.3939, 0.7358, 0.416], ["C", "2i", 0.4127, 0.7187, 0.964], ["C", "2i", 0.43, 0.5502, 0.4584], ["H", "2i", 0.0815, 0.338, 0.978], ["H", "2i", 0.1185, 0.5541, 0.7856], ["H", "2i", 0.0806, 0.1657, 0.3168], ["H", "2i", 0.1103, 0.0374, 0.6098], ["H", "2i", 0.275, 0.06, 0.0781], ["H", "2i", 0.3089, 0.7631, 0.7084], ["H", "2i", 0.3351, 0.1933, 0.4434], ["H", "2i", 0.334, 0.6101, 0.9672], ["H", "2i", 0.4231, 0.7391, 0.0726], ["H", "2i", 0.4344, 0.331, 0.1016], ["H", "2i", 0.47, 0.8374, 0.4323], ["N", "2i", 0.1861, 0.6346, 0.3367], ["N", "2i", 0.2479, 0.7882, 0.3445]], "relaxed_in": "r²SCAN+rVV10", "starting_structure": "a measured one from the Crystallography Open Database"}, "ground_state": {"method": "r²SCAN+rVV10", "program": "dft", "energy_above_hull_meV_per_atom": 195, "magnetic_order": "none"}, "notes_on_the_results": {"notes": ["Every transition is moved up by 0.58 eV, which makes the least direct gap 2.61 eV, as in HSE06. The band gap in HSE06 is 2.59 eV, and without phonons nothing is absorbed between the two.", "The transition across r²SCAN+rVV10's least direct gap, at the zone-boundary point k = (0.5, 0.5, 0), is weak: its Kane energy 2|p|²/m is 0.67 eV, as a mean over polarisations. The first transition at that point whose mean Kane energy is 1 eV or more lies 1.25 eV higher.", "Some polarisation reaches 1 per μm at 2.61 eV, but from 3.32 to 3.70 eV none does, and only at 3.91 eV do they all. The first polarisation lies at 46° from c and the last at 44° from c, 87° apart. In between, the strongest absorption falls back to 0.00 per μm, at 3.44 eV.", "Up to 10 eV, the mean ε₂, smoothed by 0.1 eV, has 5 peaks, of which the lowest in energy and the most prominent are 2.0 at 2.8 eV, 4.6 at 4.1 eV, 4.2 at 5.0 eV and 5.6 at 6.0 eV.", "The mean index rises by 0.2384 from 656 to 486 nm, for an Abbe number of 4.6, which doesn't count, since the crystal absorbs at or near those wavelengths.", "Sunlight (AM1.5G) offers 5.2 mA/cm² above the band gap of 2.59 eV, of which a film 500 nm thick on a mirror, with no reflection at its front, absorbs 4.1. With only the radiative loss of a perfect absorber with that gap, a film's efficiency would be 8.7%.", "A weaker band lies below the main absorption, and the onset at 1 per μm may be either's.", "The remaining notes are on the crystal's structure and ground state.", "Its volume ends 6% smaller than in the measured structure from which it began. The calculation leaves out thermal and zero-point expansion."]}, "run_times": {"this_property": ["HSE06 single point with band energies (54 atoms, 24 k-points, bands at 4 k-points): 28 s on 32 vCPUs (AMD EPYC).", "r²SCAN+rVV10 single point with independent-particle optics (54 atoms, 48 k-points, 199 bands, k·p interpolation between the k-points): 38 s on 16 vCPUs (AMD EPYC).", "r²SCAN+rVV10 single point with independent-particle optics (54 atoms, 48 k-points, 1 k-point for the optics, 69 empty bands): 35 s on 16 vCPUs (AMD EPYC).", "Together these used 34 vCPU-minutes."]}}